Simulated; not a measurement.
{"material": "amorphous SnO₂", "defect": "Ta in place of Sn", "method": "These results are calculated by density functional theory, in the hybrid HSE06 unless a key names another functional. The film is modelled by 6 periodic cells, with no surface, which were chosen from 8 for a low energy and a wide gap. First the learned potential PET-MAD-S 1.6 quenched them from the melt at about 60 K/ps, with springs to keep hot anions from pairing. r²SCAN then aged each by keeping whichever of over 100 local disturbances lowered it, and r²SCAN+rVV10 relaxed it to zero stress. Plain r²SCAN then relaxed its atoms once more. Each site is a random Sn atom of a cell. The film only relaxes about the defect, and isn't melted or annealed with it, so an impurity that was there during growth may be bonded otherwise. Our plane-wave PAW DFT code relaxed each charge at fixed volume and spin, first in r²SCAN (500 eV) from distorted starts and from the neighbouring charges' structures, and then in HSE06 (450 eV) from the best of those, at the k-point (¼, ¼, ¼), with Γ too for the band edges. Spin–orbit coupling and zero-point motion are left out. Charged cells have Kumagai and Oba's correction, and vertical levels that of Gake et al., both in our own code, with the film's dielectric constants from perturbation theory in r²SCAN, at Γ in one to three of its cells.", "known_error": "In our tests, mostly on vacancies, H and main-group guests in oxides and nitrides, a site's thermodynamic level in HSE06 moved by 0.05 eV in VASP at the same structures (root mean square), by 0.2 in a cell four times as large, and by 0.2 with 60% more starts, which moved a mean of six sites by 0.1. Most hardly moved, and a few by 1 eV or more. Those starts moved HSE06's vertical levels by 0.4 eV, and formation energies in both HSE06 and r²SCAN by 0.2, apart from two sites in Si₃N₄. Where we compared them, HSE06's gaps of such cells lay from about 1.5 eV under measured ones (SiO₂ and AlN) to about 1 over (Nb₂O₅), so whether a level near an edge is in a real film's gap isn't settled.", "check_against_measurements": "In HSE06, eleven vertical levels in amorphous oxides were 0.9 eV from measured absorption, photoemission and detrapping energies (root mean square), which misses our bar of 0.6, though an absorption also has the attraction that these leave out. The error in a change was 1.2 eV, against 2.1 for predicting none. HSE06's thermodynamic levels in two silicate glasses failed against redox potentials in melts: under 80% of pairs were in order, and changes were worse than predicting none. A melt compensates each charge and these cells don't, and the errors follow the defect's charge, by about 1 eV for each unit.", "definitions": "A level is the Fermi level at which two relaxed charges are equal in energy, whatever barrier lies between them. A vertical level keeps the atoms of its first charge, and has no attraction between electron and hole. Each method's edges are its own highest filled and lowest empty levels of the same cell with nothing added. They can be tail states, and they and the film's own traps can lie on the miscoordinated atoms that a fast quench leaves. U is the level at which a charge gains an electron less that at which it loses one. It is given only at sites where every carrier is on or beside the defect, and the spin on the Ta changes in both steps with no bond between anions made or broken, so its mean needn't be the difference of the mean levels. A carrier counts as spread if under about half of it lies in a sphere of 15 atoms' volume. So small a cell can't hold a shallow, hydrogen-like state. A state with no unpaired electron is spin-restricted. Each method has its own state of each charge, which is the lowest that it found, except that one with a spread carrier has to be 0.7 eV lower to count, and one with a carrier trapped elsewhere 0.5 eV. Charges that weren't tried can be lower, as the film itself can trap further carriers. A bond is any contact within 0.45 Å of the covalent radii's sum that no third atom bridges at over 80°. Formation energies have the Fermi level at the method's own valence edge, and exchange atoms with bcc Ta and grey Sn. They leave out what the glass itself gained, where undoing the defect shows a gain. If the Ta held all the change, its formal valence would be the charge plus 4. An atom's spin or share is that in its Voronoi cell.", "charges_tried": ["+1", "0", "−1"], "site": "3 of 6", "place_angstrom": [10.24, 0.2, 9.46], "bonds_of_the_Sn_that_was_there_in_r2scan": "O at 1.99, O at 2.01, O at 2.04, O at 2.05, O at 2.08, O at 2.20 Å", "the_host_cells_atoms_by_number_of_bonds_in_r2scan": {"O": {"2": 6, "3": 63, "4": 1}, "Sn": {"5": 7, "6": 26, "7": 2}}, "structure_before_relaxing_made_from_the_r2scan_host": {"lattice_angstrom": [[11.055, -0.029, 0.294], [-0.033, 10.935, 0.009], [0.3, 0.011, 10.992]], "positions_angstrom": {"O1": [2.7, 7.37, 2.91], "O2": [2.78, 3.49, 9.49], "O3": [1.18, 5.95, 7.77], "O4": [7.9, 0.56, 2.01], "O5": [6.84, 5.52, 5.98], "O6": [4.8, 1.74, 8.73], "O7": [2.61, 1.46, 0.22], "O8": [8.23, 10.65, 9.56], "O9": [5.56, 3.01, 2.91], "O10": [2.59, 2.99, 2.46], "O11": [0.61, 1.98, 4.52], "O12": [7.83, 2.96, 0.97], "O13": [1.97, 9.09, 0.44], "O14": [7.21, 7.08, 8.13], "O15": [4.06, 9.74, 4.47], "O16": [9.7, 3.33, 2.94], "O17": [9.35, 5.8, 1.51], "O18": [0.13, 1.37, 2.03], "O19": [7.12, 10.46, 4.66], "O20": [9.08, 8.6, 1.82], "O21": [4.28, 8.81, 1.6], "O22": [10.06, 2.0, 10.49], "O23": [0.79, 4.03, 0.92], "O24": [5.97, 6.22, 0.98], "O25": [1.01, 0.75, 8.56], "O26": [7.3, 2.16, 9.53], "O27": [8.16, 2.06, 5.32], "O28": [6.03, 9.34, 8.86], "O29": [4.52, 7.63, 10.32], "O30": [3.42, 7.42, 5.32], "O31": [0.66, 7.01, 1.48], "O32": [7.35, 5.45, 2.99], "O33": [8.42, 9.14, 6.77], "O34": [9.36, 4.67, 5.61], "O35": [11.0, 7.51, 10.44], "O36": [6.04, 3.33, 7.26], "O37": [6.68, 8.38, 2.82], "O38": [2.47, 0.24, 2.85], "O39": [9.8, 6.7, 7.44], "O40": [1.32, 10.71, 5.54], "O41": [7.27, 4.78, 9.84], "O42": [4.96, 6.11, 3.9], "O43": [10.12, 9.22, 8.73], "O44": [9.99, 0.81, 7.36], "O45": [6.08, 8.06, 5.68], "O46": [10.35, 4.78, 9.79], "O47": [9.61, 10.64, 4.34], "O48": [6.77, 0.32, 7.13], "O49": [5.82, 0.34, 11.05], "O50": [1.97, 8.74, 7.93], "O51": [0.37, 9.19, 2.78], "O52": [0.8, 8.02, 5.4], "O53": [0.29, 5.29, 3.59], "O54": [10.34, 10.58, 0.36], "O55": [3.63, 10.47, 9.78], "O56": [4.91, 3.15, 0.35], "O57": [4.92, 1.18, 5.28], "O58": [8.94, 3.64, 7.96], "O59": [3.32, 3.18, 4.81], "O60": [4.87, 0.6, 2.34], "O61": [3.58, 5.29, 1.36], "O62": [2.79, 1.67, 7.18], "O63": [4.0, 9.92, 7.06], "O64": [9.13, 7.14, 4.39], "O65": [0.76, 3.43, 7.0], "O66": [2.23, 6.09, 10.35], "O67": [4.82, 5.15, 9.44], "O68": [7.8, 7.72, 10.59], "O69": [3.83, 4.72, 6.84], "O70": [4.14, 7.02, 7.84], "Sn71": [6.36, 0.38, 9.14], "Sn72": [0.6, 0.09, 3.59], "Sn73": [5.4, 4.9, 2.38], "Sn74": [7.77, 3.66, 6.32], "Sn75": [5.52, 10.23, 5.81], "Sn76": [8.55, 0.24, 6.04], "Sn77": [9.24, 5.21, 3.61], "Sn78": [0.81, 7.29, 3.57], "Sn79": [3.79, 1.7, 3.6], "Sn80": [10.53, 4.81, 7.51], "Sn81": [4.91, 6.32, 6.04], "Sn82": [0.67, 3.3, 2.94], "Sn83": [11.03, 5.66, 0.33], "Sn84": [9.44, 1.77, 1.52], "Sn85": [8.13, 9.8, 3.11], "Sn86": [8.03, 7.24, 6.11], "Sn87": [2.89, 7.26, 0.87], "Sn88": [6.24, 6.55, 9.92], "Sn89": [2.47, 9.07, 5.92], "Sn90": [3.48, 10.6, 0.98], "Sn91": [7.72, 7.06, 1.58], "Sn92": [4.29, 2.73, 6.44], "Sn93": [2.8, 3.56, 0.54], "Sn94": [4.01, 8.82, 8.76], "Sn95": [5.76, 3.44, 9.37], "Sn96": [8.09, 8.77, 8.82], "Sn97": [11.02, 8.85, 1.03], "Sn98": [0.84, 1.53, 6.55], "Sn99": [8.79, 3.51, 10.0], "Sn100": [0.28, 7.73, 8.12], "Sn101": [2.98, 5.4, 8.56], "Sn102": [2.83, 1.33, 9.2], "Sn103": [4.58, 8.09, 3.49], "Sn104": [6.19, 1.75, 1.34], "Ta105": [10.24, 0.2, 9.46]}}, "gap_in_hse06_ev": 2.38, "gap_in_r2scan_ev": 1.26, "levels": [{"charges": "+1/0", "above_valence_edge_in_hse06_ev": null, "below_conduction_edge_in_hse06_ev": null, "notes_on_hse06": ["Here there is no value, as a carrier is spread over the cell at charge 0."]}, {"charges": "0/−1", "above_valence_edge_in_hse06_ev": null, "below_conduction_edge_in_hse06_ev": null, "notes_on_hse06": ["Here there is no value, as a carrier is spread over the cell at charge 0 and −1."]}], "states_in_hse06": [{"charge": "+1", "unpaired_electrons": 0, "lowest_of_the_charges_tried_at_fermi_levels": "throughout the gap", "formation_energy_in_r2scan_ev": -6.29, "correction_included_in_hse06_ev": 0.15, "bonds_of_the_added_Ta": "O at 1.83, O at 1.92, O at 2.00, O at 2.01, O at 2.01, O at 2.22 Å", "unpaired_electrons_tried_in_either_method": [0], "starts": {"HSE06": 1, "r²SCAN": 6}, "largest_force_ev_per_angstrom": 0.039, "relaxed_positions_of_atoms_that_moved_over_0.15_angstrom": {"O22": [9.91, 1.84, 10.56], "O54": [10.55, 10.4, 0.12], "Sn84": [9.32, 1.92, 1.67]}}, {"charge": "0", "unpaired_electrons": 1, "carriers": "some spread over the cell", "bonds_of_the_added_Ta": "O at 1.83, O at 1.92, O at 2.00, O at 2.01, O at 2.01, O at 2.22 Å", "atoms_with_most_spin": [{"atom": "Sn78", "spin": 0.03, "from_the_added_atom_angstrom": 6.9, "bonds": "O at 1.96, O at 1.98, O at 2.06, O at 2.11, O at 2.12 Å"}], "unpaired_electrons_tried_in_either_method": [1], "starts": {"HSE06": 2, "r²SCAN": 7}, "largest_force_ev_per_angstrom": 0.035, "relaxed_positions_of_atoms_that_moved_over_0.15_angstrom": {"O22": [9.91, 1.85, 10.55], "O54": [10.55, 10.41, 0.12], "O59": [3.19, 3.09, 4.83], "Sn84": [9.32, 1.92, 1.66]}}, {"charge": "−1", "unpaired_electrons": 0, "carriers": "some spread over the cell", "bonds_of_the_added_Ta": "O at 1.83, O at 1.91, O at 2.00, O at 2.01, O at 2.01, O at 2.21 Å", "other_minima": [{"uncorrected_energy_over_this_in_hse06_ev": 0.77, "unpaired_electrons": 2}, {"uncorrected_energy_over_this_in_hse06_ev": 0.92, "unpaired_electrons": 2}], "unpaired_electrons_tried_in_either_method": [0, 2], "starts": {"HSE06": 4, "r²SCAN": 11}, "largest_force_ev_per_angstrom": 0.025, "relaxed_positions_of_atoms_that_moved_over_0.15_angstrom": {"O22": [9.91, 1.85, 10.54], "O54": [10.55, 10.41, 0.11], "O59": [3.15, 3.05, 4.85], "Sn84": [9.33, 1.92, 1.65]}}]}